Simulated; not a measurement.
{"formula": "Ca2ZnWN4", "space_group": "Pmn2_1", "property": "piezoelectric response", "method": {"name": "r²SCAN, from the Berry phases and stresses of strained cells, the Born charges and the vibrations at Γ, at 0 K", "program": "dft", "known_error": "In our tests of r²SCAN on three crystals like wurtzite, d₃₃ was 2 to 20% from the measured one, and a soft crystal's coefficients, or those whose electrons' and atoms' parts largely cancel, can be much further off."}, "notes": ["The coefficients are the independent ones of one domain, in Voigt's notation, with x along a and y in the plane of a and b. e is for a held strain, and d for a free crystal. Both change sign in the inverted crystal.", "The values leave out spin–orbit coupling.", "The remaining notes are on the crystal's structure and ground state.", "The gap in r²SCAN is typically 20 to 30% too narrow, by our tests."], "caution": "The crystal's structure or ground state is in some doubt; see the notes after the results.", "values": {"largest_longitudinal_e_C_per_m2": null, "largest_longitudinal_d_pC_per_N": null, "largest_shear_d_pC_per_N": null, "size_of_hydrostatic_d_pC_per_N": null, "largest_longitudinal_g_mV_m_per_N": null, "largest_thickness_coupling_k2_percent": null, "largest_shear_thickness_coupling_k2_percent": null, "largest_clamped_film_e31f_C_per_m2": null, "largest_harvesting_figure_GPa": null, "e_C_per_m2": null, "d_pC_per_N": null}, "structure": {"cell": {"a": 6.98, "b": 6.327, "c": 5.475}, "sites": [["Ca", "4b", 0.2477, 0.1827, 0], ["Zn", "2a", 0, 0.3376, 0.4849], ["W", "2a", 0, 0.6608, 0.9805], ["N", "2a", 0, 0.3963, 0.1231], ["N", "2a", 0, 0.6231, 0.6468], ["N", "4b", 0.2292, 0.8104, 0.0544]], "relaxed_in": "r²SCAN", "starting_structure": "a calculated one from the Alexandria database"}, "ground_state": {"method": "r²SCAN", "program": "dft", "energy_above_hull_meV_per_atom": 58, "magnetic_order": "none"}, "notes_on_the_results": {"notes": ["No reliable coefficients were found. With the atoms free, the lowest eigenvalue of the elastic constants, which counts a shear's constant twice, is −14.2 GPa, and still −8.7 GPa with the vibrations and strains stiffened by their likely error, so in this method the structure is mechanically unstable. The lowest eigenvalue belongs to the strain ε₆, with x along a and y in the plane of a and b. What the strained cells gave in r²SCAN follows. Those numbers are for a cell that is held in this shape, and don't count as results. Elastic constants, with the atoms free and no field: C₁₁ = 165, C₁₂ = 74.0, C₁₃ = 73.4, C₂₂ = 171, C₂₃ = 100, C₃₃ = 134, C₄₄ = 52.8, C₅₅ = 39.0 and C₆₆ = −7.1 GPa. Piezoelectric stress coefficients, with x along a and y in the plane of a and b: e₁₅ = 0.53, e₂₄ = 0.22, e₃₁ = 0.42, e₃₂ = 0.71 and e₃₃ = −1.12 C/m².", "The remaining notes are on the crystal's structure and ground state.", "The crystal lies 58 meV per atom above another structure of this formula, one from our own calculations in space group P2_1/m."]}, "run_times": {"this_property": ["r²SCAN DFPT Γ-point phonons, permittivity and Born charges with their ground state (16 atoms, 72 k-points, further k-points of its own for the field's response): 29 s on 16 vCPUs (AMD EPYC).", "r²SCAN single point with Berry-phase polarisation, 7 runs (16 atoms, 80 k-points): 18 to 42 s each on 4 vCPUs (Intel Xeon), summing to 2.8 min.", "Together these used 19 vCPU-minutes."]}}